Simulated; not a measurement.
{"formula": "TaRuB", "space_group": "Pbam", "property": "orbital make-up of the electronic states", "method": {"name": "r²SCAN, with Löwdin's projections of the states", "program": "our DFT code", "known_error": "In our tests on 61 crystals, our DFT code and VASP agreed within 0.05 eV on a centre and 1 point on a share nine times in ten, but another choice of orbitals often changes a share by 10 to 60% of itself, and typically moves a centre by 0.1 eV, or by 0.3 for an early metal's d and 0.7 for a metal's p."}, "notes": ["Our DFT code projects the states on free atoms' orbitals, made orthogonal by Löwdin's method, and our own script averages over energy, so counts and shares are approximate.", "A shell's centre is the mean energy of the middle 80% of its filled states, over all its element's atoms, and its marks are the means around their 10% and 90% points. Its count includes its share of the bonds, so a formally empty shell has one too.", "Energies are from the Fermi level, and states are counted down to −12 eV, or −17 for Ta 5d and B 2p. A shell may have gaps between its marks, so its centre is a mean and needn't be a level. Weight in a distant band can pull a mark far out, and the centre too.", "Densities of states are of both spins, and are converged to about 5%, except beside narrow peaks and in dips. Those at the Fermi level are averaged over about 0.1 eV, so beside a steep edge they take in its tail.", "The rest of the states lies in shells that aren't named, such as most elements' outer s, or in no orbital, as between the atoms. Most metals' empty p shells aren't projected on, so their neighbours' counts and shares take in part of that weight.", "These states are calculated without spin–orbit coupling, which would split Ta 5d."], "caution": "The crystal's structure or ground state is in some doubt; see the notes after the results.", "structure": {"cell": {"a": 8.966, "b": 15.577, "c": 3.11}, "sites": [["Ta", "4g", 0.0144, 0.0945, 0], ["Ta", "4g", 0.1872, 0.7032, 0], ["Ta", "4g", 0.199, 0.4953, 0], ["Ru", "4h", 0.0159, 0.5947, 0.5], ["Ru", "4h", 0.0617, 0.235, 0.5], ["Ru", "4h", 0.2211, 0.8557, 0.5], ["B", "4g", 0.1088, 0.3322, 0], ["B", "4h", 0.1048, 0.9972, 0.5], ["B", "4h", 0.2141, 0.0989, 0.5]], "relaxed_in": "r²SCAN", "starting_structure": "a calculated one from the Materials Project"}, "values": {"filled_shells": {"Ta 5d": {"electrons_per_atom": 3.8, "centre_eV": -3.84, "lower_mark_eV": -7.6, "upper_mark_eV": -1.2}, "Ru 4d": {"electrons_per_atom": 7.2, "centre_eV": -3.66, "lower_mark_eV": -6.3, "upper_mark_eV": -1.6}, "B 2p": {"electrons_per_atom": 2.5, "centre_eV": -5.01, "lower_mark_eV": -8.2, "upper_mark_eV": -2.1}}, "states_at_the_fermi_level_per_eV_per_atom": 0.51, "mean_states_per_eV_per_atom_in_ranges_from_the_fermi_level": {"−1.5 to 0 eV": 0.24, "−0.3 to 0 eV": 0.39, "0 to 0.3 eV": 0.57, "0 to 1.5 eV": 0.65}, "shares_at_the_fermi_level_percent": {"Ru 4d": 46, "Ta 5d": 42, "B 2p": 7, "the rest": 5}, "states_at_the_fermi_level_per_eV_per_atom_of_its_element": {"Ta 5d": 0.64, "Ru 4d": 0.7, "B 2p": 0.11}}, "ground_state": {"method": "r²SCAN", "program": "our DFT code", "energy_above_hull_meV_per_atom": 0, "magnetic_order": "none"}, "notes_on_the_results": {"notes": ["Within 1.5 eV of the Fermi level the density of states, per eV and atom and averaged over about 0.1 eV, is highest (0.87) at +1.05 eV. Within 1.5 eV of the Fermi level it is lowest (0.075) at −0.65 eV.", "The remaining notes are on the crystal's structure and ground state.", "Only estimates put some other structures of this formula higher, so one may still be lower. They rest partly on a stored DFT result in ABINIT's r²SCAN, shifted by a fit to the scale of our DFT code's r²SCAN, and partly on a structure that a learned potential relaxed, and DFT didn't."]}, "run_times": {"this_property": ["Our DFT code, r²SCAN single point with density of states (36 atoms, 132 k-points, 840-point k-mesh for the density of states): 2.9 min on 16 vCPUs (AMD EPYC)."]}}